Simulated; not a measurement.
{"formula": "Hf2CoCuSn2", "space_group": "P3m1", "property": "band gap", "method": {"name": "HSE06, without phonons or spin–orbit coupling, but for the values that name the coupling", "program": "dft", "known_error": "In our tests HSE06 closed several narrow gaps, of up to 0.3 eV, and an optical one of 0.75 eV. A zero can also be false where the real crystal has a lower symmetry."}, "notes": ["The remaining notes are on the crystal's structure and ground state.", "r²SCAN puts the magnetic metals Cr, Fe and Co too low in energy beside many of their compounds, so one that has been made can seem unstable, most of all where that element is among its competing phases."], "caution": "The crystal's structure or ground state is in some doubt; see the notes after the results.", "structure": {"cell": {"a": 4.316, "c": 6.784}, "sites": [["Hf", "1a", 0, 0, 0], ["Hf", "1a", 0, 0, 0.479], ["Co", "1b", "1/3", "2/3", 0.1361], ["Cu", "1c", "2/3", "1/3", 0.6401], ["Sn", "1b", "1/3", "2/3", 0.7513], ["Sn", "1c", "2/3", "1/3", 0.2411]], "relaxed_in": "r²SCAN", "starting_structure": "a calculated one from the Materials Project"}, "values": {"band_gap_eV": 0.0, "band_gap_with_spin_orbit_eV": 0.0}, "ground_state": {"method": "r²SCAN", "program": "dft", "energy_above_hull_meV_per_atom": 9, "band_gap_eV": 0.0, "band_gap_with_spin_orbit_eV": 0.0, "magnetic_order": "none"}, "notes_on_the_results": {"notes": ["The valence and conduction bands overlap, by at least 0.07 eV.", "When HSE06 is made self-consistent with spin–orbit coupling, any gap is still under 0.05 eV.", "The remaining notes are on the crystal's structure and ground state.", "The ground state's bands, in r²SCAN, touch or overlap only slightly, and that functional can close a real gap."]}, "run_times": {"this_property": ["HSE06 single point with band energies (6 atoms, 196 k-points, bands at 6 k-points): 5.9 min on 16 vCPUs (Intel Xeon).", "HSE06+SOC single point with band energies (6 atoms, 196 k-points, bands at 3 k-points): 6.2 min on 16 vCPUs (AMD EPYC).", "Together these used 3.2 vCPU-hours."]}}